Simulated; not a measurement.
{"formula": "Y2Ga3Si", "space_group": "Pmm2", "property": "orbital make-up of the electronic states", "method": {"name": "r²SCAN, with Löwdin's projections of the states", "program": "our DFT code", "known_error": "In our tests on 61 crystals, our DFT code and VASP agreed within 0.05 eV on a centre and 1 point on a share nine times in ten, but another choice of orbitals often changes a share by 10 to 60% of itself, and typically moves a centre by 0.1 eV, or by 0.3 for an early metal's d and 0.7 for a metal's p."}, "notes": ["Our DFT code projects the states on free atoms' orbitals, made orthogonal by Löwdin's method, and our own script averages over energy, so counts and shares are approximate.", "A shell's centre is the mean energy of the middle 80% of its filled states, over all its element's atoms, and its marks are the means around their 10% and 90% points. Its count includes its share of the bonds, so a formally empty shell has one too.", "Energies are from the Fermi level, and states are counted down to −17 eV. A shell may have gaps between its marks, so its centre is a mean and needn't be a level. Weight in a distant band can pull a mark far out, and the centre too.", "Densities of states are of both spins, and are converged to about 5%, except beside narrow peaks and in dips. Those at the Fermi level are averaged over about 0.1 eV, so beside a steep edge they take in its tail.", "The rest of the states lies in shells that aren't named, such as most elements' outer s, or in no orbital, as between the atoms. Most metals' empty p shells aren't projected on, so their neighbours' counts and shares take in part of that weight.", "The d shell of Y is wide enough to take in part of the neighbours' states, so its weight in the filled states and at the Fermi level can be too high."], "values": {"filled_shells": {"Y 4d": {"electrons_per_atom": 2.1, "centre_eV": -2.3, "lower_mark_eV": -7.5, "upper_mark_eV": -0.4}, "Ga 4s": {"electrons_per_atom": 0.9, "centre_eV": -7.78, "lower_mark_eV": -10.4, "upper_mark_eV": -4.0}, "Ga 4p": {"electrons_per_atom": 2.4, "centre_eV": -3.38, "lower_mark_eV": -8.2, "upper_mark_eV": -1.0}, "Si 3p": {"electrons_per_atom": 2.9, "centre_eV": -3.65, "lower_mark_eV": -7.5, "upper_mark_eV": -1.6}}, "states_at_the_fermi_level_per_eV_per_atom": 0.3, "mean_states_per_eV_per_atom_in_ranges_from_the_fermi_level": {"−1.5 to 0 eV": 0.39, "−0.3 to 0 eV": 0.29, "0 to 0.3 eV": 0.29, "0 to 1.5 eV": 0.33}, "shares_at_the_fermi_level_percent": {"Y 4d": 66, "Ga 4p": 22, "Si 3p": 6, "Ga 4s": 2, "the rest": 4}, "states_at_the_fermi_level_per_eV_per_atom_of_its_element": {"Y 4d": 0.58, "Ga 4s": 0.011, "Ga 4p": 0.13, "Si 3p": 0.1}}, "structure": {"cell": {"a": 4.102, "b": 4.13, "c": 7.145}, "sites": [["Y", "1a", 0, 0, 0], ["Y", "1b", 0, 0.5, 0.4901], ["Ga", "1c", 0.5, 0, 0.3286], ["Ga", "1c", 0.5, 0, 0.664], ["Ga", "1d", 0.5, 0.5, 0.829], ["Si", "1d", 0.5, 0.5, 0.1605]], "relaxed_in": "r²SCAN", "starting_structure": "a calculated one from the Alexandria database"}, "ground_state": {"method": "r²SCAN", "program": "our DFT code", "energy_above_hull_meV_per_atom": 0, "magnetic_order": "none"}, "notes_on_the_results": {"notes": ["Within 1.5 eV of the Fermi level the density of states, per eV and atom and averaged over about 0.1 eV, is highest (0.67) at +1.35 eV. Within 1.5 eV of the Fermi level it is lowest (0.098) at +0.70 eV."]}, "run_times": {"this_property": ["Our DFT code, r²SCAN single point with density of states (6 atoms, 405 k-points, 2,304-point k-mesh for the density of states): 24 s on 16 vCPUs (AMD EPYC)."]}}